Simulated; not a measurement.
{"material": "amorphous SiO₂/largely crystalline HfO₂ with an oxide layer of 75% Ac and 25% Eu", "family": "dipole layers between amorphous silica and largely crystalline hafnia", "design": {"dopant": "Eu", "codopant": "Ac", "share": 75}, "added_cations_1e14_per_cm2": {"Ac": 5.44, "Eu": 1.81}, "method": "Learned potentials made this structure. NEP89 quenched the two films, and PET-MAD relaxed them, and then, with every mass set to 25 u, melted the middle of the stack at 5000 K, held it at 3200 K for 4.5 ps, cooled it to 1400 K in 9 ps and then to 100 K, and relaxed it. r²SCAN in VASP at 420 eV (PAW, Γ point, dipole correction) then relaxed it for up to 12 steps, towards 0.12 eV/Å. Atoms tagged 0 stayed where the potentials put them, and those tagged 2 moved as one body. A threshold shift is the vacuum step of a blank, which is the same stack with a layer of HfO₂, less this stack's. The learned potential is poor for open 4f shells, so it melted Y in place of Eu, and only the DFT relaxation tells the two apart. There Eu is trivalent, with its 4f electrons held in the core, so their levels are left out of the gap. Our DFT code has no PAW file of Eu, Gd or Yb with 4f in the core, so VASP calculated these cells. The undoped ones are our DFT code's.", "check_against_measurements": "This method missed its check: for six elements, differences between mean shifts were 0.32 V off, where 0.25 was allowed and predicting no change gives 0.44. That supports a large change's direction, and not its size. The other quantities are unchecked. No measured shift was compared for Ac. No measured shift was compared for Eu.", "limits": "There is no silicon channel, gate metal or fixed charge, and the layer was put at the interface by hand. The potentials have no explicit long-range electrostatics. PET-MAD's energies favour large dipoles more than r²SCAN's do, so it probably exaggerates differences between layers. The slab's free faces can set its gap. The melt's height is fixed by an assumed volume for each oxide, which the added thickness mostly repeats.", "note": "This is one small glass. Its step scatters from glass to glass by 0.6 to 1.2 V, depending on the layer, so only the mean of many is a prediction. A state's shares are of its weight inside VASP's PAW spheres, and another division would give other shares.", "zero_of_the_shifts": "The blank only adds HfO₂ to HfO₂, which should shift nothing, yet its vacuum step lies 0.26 ± 0.05 V from that of the stack with no layer, for an unknown cause. So the zero of these shifts is unsure by about that much, and those from the blank were mostly more negative than the measured ones.", "threshold_shift_of_all_cells_V": {"mean": -0.591, "standard_error": 0.068, "cells": 127, "mean_from_the_stack_with_no_layer": -0.326}, "r2SCAN": {"vacuum_step_hafnia_less_silica_eV": -1.11, "slab_gap_eV": 4.169, "highest_filled_state_shares": {"O": 0.88, "Si": 0.0, "Hf": 0.05, "Eu": 0.02, "Ac": 0.05}, "lowest_empty_state_shares": {"O": 0.16, "Si": 0.0, "Hf": 0.82, "Eu": 0.0, "Ac": 0.01}, "threshold_shift_V": 0.112, "largest_force_left_eV_per_angstrom": 0.205, "dopants": {"Ac": {"effective_coordination_number": 6.18, "oxygen_bond_angstrom": 2.576, "share_of_its_oxygens_on_Si": 0.43, "share_of_its_oxygens_on_Hf": 0.6}, "Eu": {"effective_coordination_number": 5.7, "oxygen_bond_angstrom": 2.331, "share_of_its_oxygens_on_Si": 0.42, "share_of_its_oxygens_on_Hf": 0.5}}, "Si_O_Si_bridges": 42, "oxygens_on_one_Si": 12, "O_O_bonds": 0}, "structure_from_the_learned_potentials": {"cell_angstrom": [10.5, 10.5, 30.0], "elements": "O O Si Si Si Si O Si O O O Si O O O O O O O O Si Si Si Si O O O O O O O Si O O O O O O Si O Si O O O Si Si Si Si O O Si Si Si O O O Si O O O O O O Si Si Si O O O O O O Hf O O O Hf O Hf O O Hf Hf O Hf O O O O Hf O Hf Hf O O O O O O O O O O O O O O O O Hf O O Hf Hf O Hf O O O O Hf Hf Hf O Hf Hf Hf Hf O O O O O O Hf O O O O Hf Hf O O Hf O Eu O Ac O Ac Ac O O Ac O O Ac O O O O Ac O Eu", "tags": "01000011111001110101001001000010001001101101101111101111101100010011000011211122222122212221112211222121211111121222211212121221121122211211212111111111111111111111", "positions_angstrom": [[1.488, 1.186, 7.132], [3.387, 1.078, 10.401], [5.208, 3.607, 6.476], [2.001, 6.512, 8.697], [0.108, 1.765, 7.827], [2.524, 10.424, 6.906], [8.214, 2.137, 10.695], [7.342, 8.02, 12.262], [4.676, 5.041, 12.931], [4.67, 1.946, 12.305], [2.573, 3.73, 17.547], [10.142, 4.735, 8.127], [2.964, 9.984, 8.425], [10.144, 8.23, 9.568], [4.81, 9.438, 10.223], [6.1, 9.082, 12.512], [0.076, 7.246, 5.333], [0.894, 8.837, 11.837], [6.92, 10.474, 6.345], [7.796, 8.082, 10.726], [5.449, 0.636, 6.679], [6.545, 5.991, 6.618], [5.11, 6.09, 11.827], [3.738, 6.014, 6.341], [5.057, 3.62, 8.093], [6.493, 3.845, 10.262], [7.717, 6.801, 5.862], [5.443, 2.107, 5.999], [2.614, 6.814, 5.509], [1.752, 9.341, 5.975], [2.02, 7.138, 10.171], [5.653, 4.68, 9.156], [9.348, 0.839, 7.318], [1.266, 7.563, 7.701], [4.162, 7.448, 12.023], [9.539, 5.99, 7.306], [3.376, 6.123, 7.926], [3.654, 9.936, 12.558], [9.896, 4.88, 11.107], [9.103, 8.836, 6.448], [5.569, 2.16, 13.651], [0.056, 1.645, 9.495], [10.342, 3.314, 7.346], [6.056, 0.814, 14.316], [7.456, 3.347, 11.431], [9.23, 7.217, 6.262], [3.386, 0.983, 12.052], [7.725, 2.864, 16.892], [4.801, 5.577, 10.288], [9.374, 4.56, 9.57], [9.599, 1.32, 10.809], [4.172, 0.146, 9.304], [4.67, 8.968, 11.748], [8.548, 4.447, 11.969], [0.546, 4.022, 11.808], [9.149, 10.258, 10.796], [0.603, 7.698, 10.791], [7.96, 9.428, 8.542], [10.045, 1.426, 12.37], [6.862, 2.926, 12.911], [6.523, 4.466, 6.05], [3.907, 4.44, 5.913], [3.986, 0.092, 6.159], [8.764, 9.005, 9.852], [1.427, 7.761, 6.084], [8.323, 10.082, 7.116], [4.587, 2.959, 14.694], [6.619, 6.552, 12.284], [5.176, 6.732, 6.151], [1.083, 5.178, 8.737], [6.45, 5.825, 8.269], [5.37, 0.556, 8.298], [7.728, 9.581, 20.227], [4.058, 5.803, 18.949], [7.563, 4.272, 22.845], [2.221, 1.547, 12.977], [1.584, 5.179, 16.474], [7.844, 5.001, 19.127], [7.564, 8.053, 24.224], [0.569, 6.806, 22.642], [4.064, 4.278, 22.854], [5.814, 5.389, 23.128], [4.062, 8.056, 24.23], [6.337, 7.924, 20.205], [5.814, 0.145, 23.137], [0.564, 4.277, 22.854], [9.313, 1.507, 24.617], [9.288, 0.098, 21.028], [2.313, 1.512, 24.624], [4.063, 2.808, 24.248], [5.814, 1.509, 24.614], [2.819, 4.178, 19.49], [7.662, 6.411, 20.506], [1.089, 3.286, 20.071], [2.314, 9.204, 24.661], [2.314, 3.957, 24.667], [5.937, 0.306, 20.806], [8.968, 9.056, 16.109], [9.31, 3.952, 24.666], [0.566, 9.531, 22.844], [4.056, 1.559, 22.661], [5.382, 7.39, 15.237], [2.312, 6.762, 24.608], [8.389, 8.517, 13.378], [7.562, 1.554, 22.659], [9.068, 2.649, 20.312], [8.069, 1.399, 16.202], [3.13, 0.483, 18.377], [8.022, 10.233, 18.445], [9.718, 4.145, 19.193], [9.236, 3.304, 17.42], [4.052, 6.807, 22.644], [0.15, 7.947, 16.14], [0.566, 8.054, 24.229], [5.816, 9.2, 24.656], [2.314, 0.15, 23.142], [7.564, 9.527, 22.838], [0.04, 0.908, 15.298], [1.04, 8.489, 14.53], [4.062, 9.531, 22.844], [0.572, 6.834, 20.435], [0.564, 2.807, 24.249], [3.908, 0.594, 20.193], [9.315, 6.757, 24.596], [9.569, 0.305, 17.151], [9.314, 5.388, 23.128], [2.313, 5.394, 23.133], [2.607, 8.974, 18.081], [6.536, 2.819, 17.954], [5.817, 3.954, 24.667], [5.834, 5.466, 21.037], [10.341, 5.99, 15.973], [5.812, 6.76, 24.595], [0.565, 1.559, 22.662], [7.564, 2.805, 24.245], [9.494, 5.456, 21.001], [2.132, 0.435, 21.008], [9.312, 9.198, 24.654], [0.71, 5.561, 18.764], [0.295, 1.433, 20.464], [9.315, 0.144, 23.137], [2.095, 7.29, 16.84], [7.562, 6.801, 22.64], [4.405, 7.008, 20.449], [4.076, 2.658, 19.961], [10.28, 9.841, 13.295], [2.382, 5.79, 20.945], [2.326, 1.38, 16.212], [1.214, 3.6, 15.139], [9.515, 2.944, 14.312], [2.544, 3.983, 13.075], [9.015, 7.908, 20.201], [2.992, 5.611, 15.095], [6.639, 2.927, 20.35], [10.259, 6.435, 11.398], [1.359, 8.292, 19.519], [6.628, 9.437, 15.439], [0.851, 9.604, 17.186], [7.439, 3.861, 15.624], [3.923, 8.849, 19.698], [3.588, 9.54, 16.198], [5.356, 5.05, 15.711], [0.233, 1.177, 18.504], [3.23, 7.901, 14.857]]}, "structure_after_r2SCAN": {"cell_angstrom": [10.5, 10.5, 30.0], "elements": "O O Si Si Si Si O Si O O O Si O O O O O O O O Si Si Si Si O O O O O O O Si O O O O O O Si O Si O O O Si Si Si Si O O Si Si Si O O O Si O O O O O O Si Si Si O O O O O O Hf O O O Hf O Hf O O Hf Hf O Hf O O O O Hf O Hf Hf O O O O O O O O O O O O O O O O Hf O O Hf Hf O Hf O O O O Hf Hf Hf O Hf Hf Hf Hf O O O O O O Hf O O O O Hf Hf O O Hf O Eu O Ac O Ac Ac O O Ac O O Ac O O O O Ac O Eu", "tags": "01000011111001110101001001000010001001101101101111101111101100010011000011211122222122212221112211222121211111121222211212121221121122211211212111111111111111111111", "positions_angstrom": [[1.488, 1.186, 7.132], [3.379, 1.05, 10.395], [5.208, 3.607, 6.476], [2.001, 6.512, 8.697], [0.108, 1.765, 7.827], [2.524, 10.424, 6.906], [8.281, 2.189, 10.559], [7.413, 7.974, 12.181], [4.912, 4.897, 12.818], [4.78, 1.82, 12.217], [3.095, 3.82, 17.14], [10.142, 4.735, 8.127], [2.964, 9.984, 8.425], [10.204, 8.307, 9.497], [4.819, 9.387, 10.138], [6.17, 9.036, 12.391], [0.076, 7.246, 5.333], [0.94, 8.954, 11.739], [6.92, 10.474, 6.345], [7.87, 8.046, 10.644], [5.449, 0.636, 6.679], [6.545, 5.991, 6.618], [5.225, 6.016, 11.765], [3.738, 6.014, 6.341], [5.057, 3.62, 8.093], [6.5, 3.862, 10.262], [7.717, 6.801, 5.862], [5.443, 2.107, 5.999], [2.614, 6.814, 5.509], [1.752, 9.341, 5.975], [2.037, 7.148, 10.161], [5.653, 4.68, 9.156], [9.348, 0.839, 7.318], [1.266, 7.563, 7.701], [4.26, 7.372, 12.0], [9.539, 5.99, 7.306], [3.376, 6.123, 7.926], [3.706, 9.822, 12.48], [9.907, 4.96, 11.081], [9.103, 8.836, 6.448], [5.684, 2.05, 13.573], [0.115, 1.641, 9.467], [10.342, 3.314, 7.346], [6.064, 0.672, 14.241], [7.507, 3.33, 11.387], [9.23, 7.217, 6.262], [3.46, 0.889, 12.04], [7.917, 2.734, 16.577], [4.771, 5.569, 10.232], [9.367, 4.604, 9.556], [9.633, 1.338, 10.763], [4.172, 0.146, 9.304], [4.75, 8.896, 11.654], [8.574, 4.458, 11.932], [0.589, 4.14, 11.776], [9.135, 10.292, 10.764], [0.629, 7.778, 10.754], [7.96, 9.428, 8.542], [10.116, 1.491, 12.285], [6.98, 2.784, 12.833], [6.523, 4.466, 6.05], [3.907, 4.44, 5.913], [3.986, 0.092, 6.159], [8.807, 9.027, 9.825], [1.427, 7.761, 6.084], [8.323, 10.082, 7.116], [4.685, 2.867, 14.588], [6.724, 6.503, 12.13], [5.176, 6.732, 6.151], [1.083, 5.178, 8.737], [6.45, 5.825, 8.269], [5.37, 0.556, 8.298], [8.139, 9.492, 19.81], [4.532, 5.73, 18.492], [7.986, 4.214, 22.368], [2.353, 1.471, 13.012], [1.835, 5.18, 16.171], [8.239, 4.922, 18.685], [7.986, 7.995, 23.747], [0.991, 6.749, 22.166], [4.486, 4.22, 22.378], [6.237, 5.331, 22.652], [4.484, 7.998, 23.753], [6.742, 7.851, 19.724], [6.236, 0.087, 22.66], [0.986, 4.219, 22.378], [9.736, 1.449, 24.14], [9.711, 0.029, 20.566], [2.735, 1.454, 24.148], [4.486, 2.75, 23.771], [6.236, 1.451, 24.138], [3.26, 4.086, 19.096], [8.068, 6.341, 20.032], [1.515, 3.237, 19.6], [2.736, 9.146, 24.184], [2.736, 3.899, 24.191], [6.353, 0.211, 20.408], [9.341, 9.152, 15.658], [9.732, 3.895, 24.189], [0.989, 9.473, 22.368], [4.478, 1.501, 22.185], [5.586, 7.309, 15.208], [2.735, 6.704, 24.131], [8.449, 8.432, 13.291], [7.985, 1.497, 22.182], [9.506, 2.6, 19.948], [8.272, 1.306, 15.845], [3.48, 0.458, 18.006], [8.307, 10.112, 18.024], [10.082, 4.046, 18.767], [9.473, 3.123, 17.067], [4.474, 6.749, 22.167], [0.394, 7.889, 15.911], [0.988, 7.996, 23.752], [6.238, 9.142, 24.179], [2.736, 0.092, 22.665], [7.986, 9.469, 22.361], [0.334, 0.965, 15.09], [1.242, 8.437, 14.311], [4.484, 9.474, 22.368], [0.976, 6.731, 19.99], [0.986, 2.75, 23.772], [4.315, 0.497, 19.75], [9.737, 6.699, 24.12], [9.908, 0.339, 16.777], [9.736, 5.33, 22.652], [2.736, 5.336, 22.656], [2.907, 8.966, 17.672], [6.782, 2.641, 17.692], [6.239, 3.896, 24.19], [6.245, 5.423, 20.593], [10.569, 5.933, 15.66], [6.234, 6.702, 24.118], [0.988, 1.501, 22.185], [7.986, 2.748, 23.768], [9.872, 5.376, 20.56], [2.549, 0.372, 20.575], [9.735, 9.14, 24.178], [1.03, 5.496, 18.324], [0.72, 1.389, 20.013], [9.738, 0.086, 22.661], [2.355, 7.25, 16.552], [7.984, 6.743, 22.164], [4.809, 6.963, 19.966], [4.472, 2.581, 19.579], [10.276, 9.879, 13.333], [2.816, 5.686, 20.492], [2.716, 1.446, 15.816], [1.471, 3.582, 14.956], [9.735, 3.141, 14.15], [2.743, 3.96, 12.857], [9.421, 7.824, 19.728], [3.146, 5.614, 14.731], [7.022, 2.836, 20.033], [10.236, 6.528, 11.334], [1.842, 8.199, 19.254], [6.811, 9.388, 15.472], [1.049, 9.489, 17.018], [7.575, 3.824, 15.424], [4.35, 8.801, 19.219], [3.816, 9.515, 15.882], [5.442, 4.991, 15.784], [0.642, 1.203, 18.087], [3.487, 7.864, 14.454]]}, "run_times": ["melt and quench of 2 cells with the learned potential PET-MAD, 64 runs (164 atoms): 3,180 to 7,196 s each on 4 vCPUs (AMD EPYC).", "r²SCAN relaxation in VASP, 128 runs (164 atoms): 1,221 to 12,076 s each on 16 vCPUs (AMD EPYC, Intel Xeon).", "HSE06 single point in VASP, 4 runs (164 atoms): 1,514 to 2,201 s each on 16 vCPUs (AMD EPYC)."]}